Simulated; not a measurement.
{"formula": "Li2CdGeS4", "space_group": "Pmn2_1", "property": "the band gap in LAK, TASK, mTASK or HLE17, semilocal stand-ins for a hybrid", "method": {"name": "a meta-GGA made for gaps, starting from the crystal as relaxed in r²SCAN", "program": "VASP 6.6.1", "settings": {"functional": "LAK"}, "run_in": "LAK", "in_general": "Each meta-GGA is self-consistent on the ground state's structure and magnetic order, without spin–orbit coupling. In our tests against measured gaps, mean errors for s–p semiconductors and wide-gap insulators were: TASK +0.1 and −0.5 eV, mTASK +0.4 and +0.5, LAK −0.2 and −2.4, HLE17 −0.3 and −1.7, and r²SCAN −0.6 and −2.5. All were low for oxides with empty d shells, and TASK averaged −0.7 in oxides and fluorides. VASP gives the levels, and our own scripts find the band edges. Any check in GPAW calls Libxc through a wrapper of our own for LAK and HLE17, and makes some of its PAW files afresh."}, "structure": {"cell": {"a": 7.775, "b": 6.856, "c": 6.403}, "sites": [["Li", "4b", 0.2462, 0.1703, 0], ["Cd", "2a", 0, 0.3513, 0.4987], ["Ge", "2a", 0, 0.6738, 1.001], ["S", "2a", 0, 0.365, 0.8981], ["S", "2a", 0, 0.6926, 0.3473], ["S", "4b", 0.2289, 0.8319, 0.8797]], "relaxed_in": "r²SCAN", "starting_structure": "a measured one from the Crystallography Open Database"}, "values": {"band_gap_in_LAK_in_eV": 3.17, "excess_of_the_least_direct_gap_over_the_band_gap_in_LAK_in_eV": 0}, "notes_on_the_results": {"notes": ["Band gap in LAK, by VASP, on the structure that r²SCAN gave: 3.17 eV, direct, at Γ.", "Band gap in r²SCAN itself, by our DFT code in the ground state: 2.83 eV, direct, at Γ."]}, "run_times": {"this_calculation": ["VASP, LAK ground state and band-edge search (16 atoms, 36 k-points): 6.4 min on 16 vCPUs (Intel Xeon)."]}}